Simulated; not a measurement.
{"material": "amorphous SiO₂/largely crystalline HfO₂ with an oxide layer of 75% Nd and 25% In", "family": "dipole layers between amorphous silica and largely crystalline hafnia", "design": {"dopant": "In", "codopant": "Nd", "share": 75}, "added_cations_1e14_per_cm2": {"In": 1.81, "Nd": 5.44}, "method": "Learned potentials made this structure. NEP89 quenched the two films, and PET-MAD relaxed them, and then, with every mass set to 25 u, melted the middle of the stack at 5000 K, held it at 3200 K for 4.5 ps, cooled it to 1400 K in 9 ps and then to 100 K, and relaxed it. r²SCAN in our DFT code at 500 eV (PAW, Γ point, dipole correction) then relaxed it for up to 12 steps, towards 0.12 eV/Å. Atoms tagged 0 stayed where the potentials put them, and those tagged 2 moved as one body. The undoped stacks' and crystalline oxides' values were calculated beforehand in our DFT code, with the same PAW files. A threshold shift is the vacuum step of a blank, which is the same stack with a layer of HfO₂, less this stack's. The learned potential is poor for open 4f shells, so it melted La in place of Nd, and only the DFT relaxation tells the two apart. There Nd is trivalent, with its 4f electrons held in the core, so their levels are left out of the gap.", "check_against_measurements": "This method missed its check: for six elements, differences between mean shifts were 0.32 V off, where 0.25 was allowed and predicting no change gives 0.44. That supports a large change's direction, and not its size. The other quantities are unchecked. No measured shift was compared for In. No measured shift was compared for Nd.", "limits": "There is no silicon channel, gate metal or fixed charge, and the layer was put at the interface by hand. The potentials have no explicit long-range electrostatics. PET-MAD's energies favour large dipoles more than r²SCAN's do, so it probably exaggerates differences between layers. The slab's free faces can set its gap. The melt's height is fixed by an assumed volume for each oxide, which the added thickness mostly repeats.", "note": "This is one small glass. Its step scatters from glass to glass by 0.6 to 1.2 V, depending on the layer, so only the mean of many is a prediction. A state's shares are as our DFT code divides it among the atoms, and another division would give other shares.", "caution": "Some of these results are doubtful; see the notes after them.", "zero_of_the_shifts": "The blank only adds HfO₂ to HfO₂, which should shift nothing, yet its vacuum step lies 0.26 ± 0.05 V from that of the stack with no layer, for an unknown cause. So the zero of these shifts is unsure by about that much, and those from the blank were mostly more negative than the measured ones.", "threshold_shift_of_all_cells_V": {"mean": -0.506, "standard_error": 0.07, "cells": 128, "mean_from_the_stack_with_no_layer": -0.242}, "r2SCAN": {"vacuum_step_hafnia_less_silica_eV": -0.392, "slab_gap_eV": 3.065, "highest_filled_state_shares": {"Si": 0.01, "O": 0.95, "Hf": 0.02, "In": 0.0, "Nd": 0.02}, "lowest_empty_state_shares": {"Si": 0.06, "O": 0.55, "Hf": 0.03, "In": 0.31, "Nd": 0.06}, "threshold_shift_V": -1.214, "largest_force_left_eV_per_angstrom": 0.724, "dopants": {"In": {"effective_coordination_number": 4.9, "oxygen_bond_angstrom": 2.201, "share_of_its_oxygens_on_Si": 0.36, "share_of_its_oxygens_on_Hf": 0.73}, "Nd": {"effective_coordination_number": 5.99, "oxygen_bond_angstrom": 2.445, "share_of_its_oxygens_on_Si": 0.42, "share_of_its_oxygens_on_Hf": 0.77}}, "Si_O_Si_bridges": 40, "oxygens_on_one_Si": 16, "O_O_bonds": 0}, "structure_from_the_learned_potentials": {"cell_angstrom": [10.5, 10.5, 29.0], "elements": "Si Si O O Si O O Si O Si Si Si O O O O Si Si O O O O Si O O O O O Si O Si O O O O O Si O Si O Si O O O O O O O O O Si O Si Si Si Si O Si O O O O O Si Si O O O O O O Si O Hf O Hf O O O O O O O O O Hf O Hf Hf O O O O O O Hf Hf O Hf Hf O O O O O O Hf Hf O Hf Hf Hf O O Hf O Hf O O Hf O Hf O O Hf Hf O Hf O O O O O O Hf O O O O Hf O Hf O O O O In O O Nd Nd O O Nd O Nd O Nd O In O O Nd O", "tags": "01100001000110100010110101011010010101101011100000010111000111101101010122212111112121121221121211112112222111212221222222221211222111221122111111111111111111111111", "positions_angstrom": [[4.136, 7.156, 6.245], [5.722, 0.111, 14.37], [10.007, 2.67, 10.186], [8.192, 3.64, 8.563], [0.783, 10.255, 5.897], [3.46, 0.611, 8.929], [5.888, 6.121, 8.463], [3.722, 6.488, 11.476], [10.328, 5.417, 7.842], [1.398, 2.364, 6.39], [1.23, 7.497, 5.816], [7.712, 5.893, 11.718], [8.395, 9.883, 10.911], [1.045, 3.868, 5.966], [2.547, 2.778, 9.963], [9.166, 0.664, 8.762], [3.33, 0.616, 7.321], [4.938, 7.411, 8.86], [8.651, 4.789, 10.909], [4.761, 0.127, 6.782], [3.503, 7.308, 15.412], [8.361, 6.209, 13.19], [5.347, 4.935, 7.441], [1.173, 6.473, 16.869], [4.253, 4.158, 8.351], [4.02, 6.229, 13.032], [7.31, 9.97, 6.998], [10.311, 8.263, 11.516], [8.992, 8.392, 10.558], [4.71, 5.647, 6.126], [2.095, 5.15, 16.647], [0.608, 2.029, 7.771], [0.932, 1.259, 5.261], [1.047, 0.623, 9.97], [3.703, 7.352, 7.804], [6.291, 5.228, 11.888], [5.804, 9.42, 7.066], [5.044, 2.753, 10.57], [9.741, 6.195, 14.04], [8.168, 1.87, 6.616], [10.484, 1.518, 9.155], [9.794, 10.191, 6.493], [9.859, 7.62, 14.974], [6.717, 9.706, 15.356], [3.261, 0.568, 11.522], [0.265, 6.257, 5.373], [1.03, 7.616, 7.445], [5.348, 8.243, 5.998], [2.071, 10.156, 6.915], [5.714, 8.797, 8.57], [7.937, 3.423, 6.99], [0.811, 6.296, 10.056], [8.584, 0.428, 7.24], [2.568, 1.165, 10.219], [3.911, 3.704, 9.913], [0.858, 7.03, 11.548], [6.418, 3.913, 6.813], [10.377, 4.962, 6.279], [2.784, 7.264, 5.388], [4.64, 7.418, 10.452], [6.136, 0.263, 12.801], [1.15, 3.892, 17.153], [7.604, 2.231, 10.857], [0.256, 6.779, 8.61], [3.863, 5.88, 14.614], [7.811, 7.321, 10.918], [2.973, 2.084, 6.692], [9.557, 7.884, 9.069], [0.846, 8.879, 5.046], [2.403, 7.43, 11.581], [8.918, 4.305, 6.035], [8.511, 3.384, 10.137], [3.677, 0.285, 23.89], [10.297, 7.283, 22.427], [6.163, 2.033, 22.127], [1.407, 3.099, 19.006], [6.16, 5.532, 22.134], [10.326, 3.601, 20.292], [5.126, 4.065, 20.231], [3.0, 2.022, 19.045], [1.718, 9.329, 13.987], [9.6, 8.304, 17.862], [0.912, 9.031, 22.134], [5.156, 7.056, 20.438], [0.909, 5.534, 22.14], [1.475, 8.164, 15.484], [8.092, 4.371, 19.187], [2.384, 2.034, 23.519], [2.179, 8.626, 20.255], [8.925, 3.782, 23.895], [8.886, 2.038, 21.931], [7.069, 1.784, 18.787], [9.795, 4.918, 14.985], [3.639, 2.04, 21.935], [3.91, 2.32, 13.632], [10.296, 3.783, 22.424], [8.787, 2.34, 19.673], [7.04, 7.118, 16.359], [7.084, 1.074, 16.816], [4.948, 1.692, 19.007], [6.162, 9.032, 22.131], [3.484, 5.187, 17.463], [5.006, 0.35, 17.514], [3.637, 9.031, 21.938], [3.675, 3.782, 23.893], [8.883, 5.532, 21.938], [2.383, 5.532, 23.523], [2.414, 0.686, 13.588], [4.185, 10.244, 14.635], [7.357, 9.366, 20.004], [2.382, 9.031, 23.522], [8.324, 8.54, 16.311], [8.925, 0.286, 23.885], [8.924, 7.283, 23.897], [7.632, 9.031, 23.519], [1.971, 4.926, 19.568], [10.3, 0.283, 22.418], [6.484, 3.782, 23.944], [3.634, 5.532, 21.937], [7.634, 2.034, 23.515], [3.674, 7.282, 23.892], [5.05, 0.284, 22.42], [6.486, 0.285, 23.945], [1.234, 3.781, 23.951], [3.872, 5.642, 19.42], [7.632, 5.532, 23.522], [5.761, 5.91, 18.385], [10.411, 10.194, 18.107], [1.237, 0.284, 23.945], [1.234, 7.285, 23.954], [6.484, 7.283, 23.947], [1.296, 10.172, 19.592], [7.076, 9.336, 18.041], [8.086, 2.748, 16.455], [5.046, 3.782, 22.419], [8.886, 9.029, 21.936], [5.561, 0.105, 20.292], [1.967, 1.628, 15.363], [0.912, 2.035, 22.131], [5.046, 7.281, 22.421], [0.592, 7.43, 20.353], [6.824, 5.706, 20.052], [1.312, 9.516, 16.836], [0.554, 1.273, 13.001], [3.554, 5.06, 10.733], [8.958, 0.117, 16.594], [3.924, 2.189, 15.756], [7.874, 7.391, 19.962], [3.199, 7.676, 18.896], [6.705, 4.681, 16.662], [10.103, 2.599, 15.146], [10.294, 1.827, 18.41], [5.168, 4.967, 14.918], [5.98, 3.219, 13.001], [2.526, 4.982, 15.057], [10.214, 6.11, 18.825], [5.195, 2.868, 17.26], [4.983, 8.43, 17.133], [8.934, 0.141, 19.842], [9.181, 1.039, 12.128], [0.483, 6.22, 12.921], [8.382, 2.242, 13.558], [5.856, 0.496, 10.651], [6.031, 1.582, 15.08]]}, "structure_after_r2SCAN": {"cell_angstrom": [10.5, 10.5, 29.0], "elements": "Si Si O O Si O O Si O Si Si Si O O O O Si Si O O O O Si O O O O O Si O Si O O O O O Si O Si O Si O O O O O O O O O Si O Si Si Si Si O Si O O O O O Si Si O O O O O O Si O Hf O Hf O O O O O O O O O Hf O Hf Hf O O O O O O Hf Hf O Hf Hf O O O O O O Hf Hf O Hf Hf Hf O O Hf O Hf O O Hf O Hf O O Hf Hf O Hf O O O O O O Hf O O O O Hf O Hf O O O O In O O Nd Nd O O Nd O Nd O Nd O In O O Nd O", "tags": "01100001000110100010110101011010010101101011100000010111000111101101010122212111112121121221121211112112222111212221222222221211222111221122111111111111111111111111", "positions_angstrom": [[4.136, 7.156, 6.245], [6.0, 0.04, 14.097], [10.042, 2.648, 10.181], [8.192, 3.64, 8.563], [0.783, 10.255, 5.897], [3.46, 0.611, 8.929], [5.888, 6.121, 8.463], [3.823, 6.464, 11.461], [10.328, 5.417, 7.842], [1.398, 2.364, 6.39], [1.23, 7.497, 5.816], [7.777, 5.824, 11.646], [8.644, 9.839, 10.972], [1.045, 3.868, 5.966], [2.566, 2.79, 9.969], [9.166, 0.664, 8.762], [3.33, 0.616, 7.321], [4.938, 7.411, 8.86], [8.816, 4.821, 10.823], [4.761, 0.127, 6.782], [4.042, 7.259, 15.197], [8.386, 6.089, 13.142], [5.347, 4.935, 7.441], [1.58, 6.368, 16.372], [4.253, 4.158, 8.351], [4.599, 6.478, 12.845], [7.31, 9.97, 6.998], [10.362, 7.97, 11.578], [9.079, 8.312, 10.637], [4.71, 5.647, 6.126], [2.479, 5.053, 16.08], [0.608, 2.029, 7.771], [0.932, 1.259, 5.261], [1.076, 0.614, 9.963], [3.703, 7.352, 7.804], [6.426, 5.028, 11.668], [5.804, 9.42, 7.066], [5.084, 2.711, 10.498], [9.814, 5.996, 13.924], [8.168, 1.87, 6.616], [10.497, 1.498, 9.152], [9.794, 10.191, 6.493], [10.181, 7.471, 14.615], [7.067, 9.601, 14.93], [3.395, 0.585, 11.441], [0.265, 6.257, 5.373], [1.03, 7.616, 7.445], [5.348, 8.243, 5.998], [2.071, 10.156, 6.915], [5.714, 8.797, 8.57], [7.937, 3.423, 6.99], [0.969, 6.242, 9.96], [8.584, 0.428, 7.24], [2.587, 1.18, 10.21], [3.946, 3.69, 9.906], [0.887, 6.723, 11.526], [6.418, 3.913, 6.813], [10.377, 4.962, 6.279], [2.784, 7.264, 5.388], [4.531, 7.482, 10.394], [6.286, 0.275, 12.521], [1.471, 3.844, 16.533], [7.643, 2.234, 10.832], [0.256, 6.779, 8.61], [4.387, 5.881, 14.333], [7.822, 7.305, 10.929], [2.973, 2.084, 6.692], [9.597, 7.848, 9.117], [0.846, 8.879, 5.046], [2.405, 7.11, 11.826], [8.918, 4.305, 6.035], [8.557, 3.392, 10.13], [4.046, 0.28, 23.238], [10.666, 7.277, 21.775], [6.532, 2.028, 21.475], [1.872, 3.077, 18.38], [6.529, 5.527, 21.482], [10.702, 3.566, 19.577], [5.47, 3.914, 19.623], [3.518, 2.074, 18.157], [2.049, 9.251, 13.597], [10.039, 8.283, 17.336], [1.28, 9.026, 21.483], [5.509, 7.02, 19.795], [1.278, 5.528, 21.488], [1.974, 8.002, 15.035], [8.53, 4.61, 18.459], [2.753, 2.028, 22.867], [2.593, 8.586, 19.638], [9.294, 3.776, 23.244], [9.255, 2.033, 21.279], [7.476, 1.414, 18.637], [9.732, 4.832, 15.007], [4.008, 2.035, 21.283], [4.132, 2.213, 13.662], [10.665, 3.778, 21.772], [9.247, 2.431, 18.645], [7.476, 7.098, 16.003], [7.366, 0.942, 16.524], [5.425, 1.884, 18.77], [6.53, 9.027, 21.48], [3.856, 4.892, 16.891], [5.368, 0.334, 17.076], [4.006, 9.026, 21.286], [4.044, 3.777, 23.241], [9.252, 5.527, 21.287], [2.752, 5.526, 22.872], [2.628, 0.656, 13.499], [4.5, 10.128, 14.488], [7.83, 9.615, 19.446], [2.751, 9.026, 22.87], [8.751, 8.512, 15.821], [9.294, 0.28, 23.234], [9.293, 7.277, 23.245], [8.001, 9.026, 22.868], [2.327, 4.931, 18.942], [10.668, 0.278, 21.766], [6.853, 3.776, 23.293], [4.003, 5.527, 21.285], [8.002, 2.028, 22.864], [4.043, 7.277, 23.24], [5.418, 0.278, 21.769], [6.855, 0.279, 23.293], [1.603, 3.776, 23.299], [4.238, 5.614, 18.789], [8.0, 5.526, 22.87], [6.105, 5.832, 17.795], [10.939, 10.147, 17.519], [1.605, 0.278, 23.293], [1.603, 7.28, 23.303], [6.852, 7.278, 23.296], [1.886, 10.191, 18.969], [7.527, 9.463, 17.493], [8.667, 2.58, 16.704], [5.415, 3.777, 21.768], [9.254, 9.024, 21.285], [5.782, 0.056, 19.736], [2.194, 1.411, 15.318], [1.28, 2.029, 21.48], [5.415, 7.275, 21.769], [0.973, 7.433, 19.72], [7.252, 5.877, 19.432], [1.87, 9.291, 16.397], [0.74, 1.266, 12.967], [3.664, 5.014, 10.783], [9.449, 0.091, 16.008], [4.259, 1.825, 15.818], [8.162, 7.583, 19.358], [3.6, 7.581, 18.274], [7.292, 4.648, 16.215], [10.456, 2.398, 15.051], [10.925, 1.763, 17.669], [5.624, 4.875, 14.58], [6.173, 3.074, 12.875], [2.923, 5.097, 14.497], [10.628, 6.074, 18.196], [5.952, 2.745, 16.966], [5.429, 8.417, 16.707], [9.592, 0.152, 19.199], [9.304, 1.031, 12.124], [0.446, 5.751, 12.749], [8.61, 2.332, 13.507], [5.834, 0.558, 10.456], [6.418, 1.488, 14.787]]}, "notes_on_the_results": {"known_limit": "Where our DFT code holds a lanthanide's 4f shell in the core, it uses pslibrary's PAW files with an added f projector. That projector was set by agreement with VASP, so a repeat in VASP isn't wholly independent. "}, "run_times": ["melt and quench of 2 cells with the learned potential PET-MAD, 64 runs (164 atoms): 2,383 to 6,488 s each on 4 vCPUs (AMD EPYC, Intel Xeon).", "r²SCAN relaxation in our DFT code, 128 runs (164 atoms): 178 to 1,226 s each on 16 vCPUs (AMD EPYC, Intel Xeon).", "HSE06 single point in our DFT code, 4 runs (164 atoms): 500 to 1,017 s each on 16 vCPUs (AMD EPYC, Intel Xeon)."]}